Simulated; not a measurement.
{"formula": "K3NaSn3Se8", "space_group": "P4/nbm", "property": "infrared spectrum", "method": {"name": "r²SCAN+rVV10, from the harmonic vibrations at Γ and the Born charges, with the response to a field in r²SCAN", "program": "dft", "known_error": "In our tests of r²SCAN on 200 measured infrared and Raman lines of 41 crystals, half of the frequencies were within 1.6% and nine in ten within 7%, soft ones worst, but no intensity was compared with a measurement."}, "notes": ["By symmetry, the optical modes are 6A1g + 2B1g + 7B2g + 13Eg, seen in Raman spectra alone; 8A2u + 12Eu, seen in infrared spectra alone; and 3A1u + 4A2g + 5B1u + 2B2u, seen in neither.", "Only a few kinds of bond are examined in naming a mode's motion, so it may also stretch others.", "The lines are at their harmonic, transverse frequencies. Stability away from Γ wasn't calculated. Intensities are areas, averaged over directions and for a mole of the formula as it's written. A relative one has the largest as 100, and is null where symmetry forbids the line. Brackets give the direction of the field that is absorbed. Only the main shares of the kinetic energy are given.", "The values leave out spin–orbit coupling.", "The remaining notes are on the crystal's structure and ground state.", "The gap in r²SCAN+rVV10 is typically 20 to 30% too narrow, by our tests."], "values": {"infrared_active_lines": 20, "strongest_line_cm-1": 206, "its_intensity_km_per_mol": 504, "total_intensity_km_per_mol": 1984, "highest_polar_longitudinal_frequency_cm-1": 268, "lines": [{"frequency_cm-1": 26, "symmetry": "Eg", "relative_intensity": null, "raman_active": true, "kinetic_energy": "Se 57%, Sn 32%", "motion": "turns Sn₃Se₈ groups"}, {"frequency_cm-1": 42, "symmetry": "Eg", "relative_intensity": null, "raman_active": true, "kinetic_energy": "Sn 49%, Se 45%", "motion": "shifts Sn₃Se₈ groups"}, {"frequency_cm-1": 45, "symmetry": "Eu (⊥ c)", "relative_intensity": 0, "raman_active": false, "kinetic_energy": "Se 45%, Sn 29%, K 18%", "motion": "bends Sn₃Se₈ groups"}, {"frequency_cm-1": 48, "symmetry": "B2g", "relative_intensity": null, "raman_active": true, "kinetic_energy": "Se 54%, Sn 44%", "motion": "shifts Sn₃Se₈ groups"}, {"frequency_cm-1": 50, "symmetry": "Eu (⊥ c)", "relative_intensity": 0, "raman_active": false, "kinetic_energy": "Se 50%, Sn 49%"}, {"frequency_cm-1": 51, "symmetry": "A2g", "relative_intensity": null, "raman_active": false, "kinetic_energy": "Se 53%, K 47%"}, {"frequency_cm-1": 52, "symmetry": "Eg", "relative_intensity": null, "raman_active": true, "kinetic_energy": "Se 52%, Sn 20%", "motion": "bends Sn₃Se₈ groups"}, {"frequency_cm-1": 65, "symmetry": "Eu (⊥ c)", "relative_intensity": 2, "raman_active": false, "kinetic_energy": "Se 48%, Sn 26%, K 18%", "motion": "bends Sn₃Se₈ groups"}, {"frequency_cm-1": 66, "symmetry": "A1u", "relative_intensity": null, "raman_active": false, "kinetic_energy": "Se 63%, K 37%", "motion": "bends Sn₃Se₈ groups"}, {"frequency_cm-1": 67, "symmetry": "Eg", "relative_intensity": null, "raman_active": true, "kinetic_energy": "Se 48%, Sn 40%", "motion": "bends Sn₃Se₈ groups"}, {"frequency_cm-1": 68, "symmetry": "B2u", "relative_intensity": null, "raman_active": false, "kinetic_energy": "Se 100%", "motion": "turns Sn₃Se₈ groups"}, {"frequency_cm-1": 74, "symmetry": "B1g", "relative_intensity": null, "raman_active": true, "kinetic_energy": "Se 100%", "motion": "bends Sn₃Se₈ groups"}, {"frequency_cm-1": 78, "symmetry": "A1g", "relative_intensity": null, "raman_active": true, "kinetic_energy": "Se 61%, Sn 28%", "motion": "bends Sn₃Se₈ groups"}, {"frequency_cm-1": 78, "symmetry": "A2g", "relative_intensity": null, "raman_active": false, "kinetic_energy": "K 55%, Se 45%"}, {"frequency_cm-1": 78, "symmetry": "A2u (∥ c)", "relative_intensity": 17, "raman_active": false, "kinetic_energy": "K 87%"}, {"frequency_cm-1": 79, "symmetry": "B1u", "relative_intensity": null, "raman_active": false, "kinetic_energy": "Se 60%, Sn 40%", "motion": "bends Sn₃Se₈ groups"}, {"frequency_cm-1": 80, "symmetry": "Eu (⊥ c)", "relative_intensity": 3, "raman_active": false, "kinetic_energy": "Se 52%, K 37%"}, {"frequency_cm-1": 83, "symmetry": "Eg", "relative_intensity": null, "raman_active": true, "kinetic_energy": "K 75%, Se 25%"}, {"frequency_cm-1": 87, "symmetry": "B2u", "relative_intensity": null, "raman_active": false, "kinetic_energy": "Se 100%", "motion": "bends Sn₃Se₈ groups"}, {"frequency_cm-1": 87, "symmetry": "B2g", "relative_intensity": null, "raman_active": true, "kinetic_energy": "Se 84%", "motion": "bends Sn₃Se₈ groups"}, {"frequency_cm-1": 92, "symmetry": "Eu (⊥ c)", "relative_intensity": 3, "raman_active": false, "kinetic_energy": "Se 56%, K 23%, Sn 20%", "motion": "bends Sn₃Se₈ groups"}, {"frequency_cm-1": 92, "symmetry": "Eg", "relative_intensity": null, "raman_active": true, "kinetic_energy": "Se 62%, Sn 25%", "motion": "bends Sn₃Se₈ groups"}, {"frequency_cm-1": 94, "symmetry": "A1u", "relative_intensity": null, "raman_active": false, "kinetic_energy": "Se 94%", "motion": "bends Sn₃Se₈ groups"}, {"frequency_cm-1": 95, "symmetry": "A2g", "relative_intensity": null, "raman_active": false, "kinetic_energy": "Se 81%, K 19%", "motion": "bends Sn₃Se₈ groups"}, {"frequency_cm-1": 95, "symmetry": "Eg", "relative_intensity": null, "raman_active": true, "kinetic_energy": "Se 84%", "motion": "bends Sn₃Se₈ groups"}, {"frequency_cm-1": 96, "symmetry": "B1g", "relative_intensity": null, "raman_active": true, "kinetic_energy": "Se 100%", "motion": "bends Sn₃Se₈ groups"}, {"frequency_cm-1": 98, "symmetry": "A1g", "relative_intensity": null, "raman_active": true, "kinetic_energy": "K 74%"}, {"frequency_cm-1": 102, "symmetry": "Eu (⊥ c)", "relative_intensity": 24, "raman_active": false, "kinetic_energy": "Se 66%, K 24%", "motion": "bends Sn₃Se₈ groups"}, {"frequency_cm-1": 103, "symmetry": "A2u (∥ c)", "relative_intensity": 15, "raman_active": false, "kinetic_energy": "Se 71%", "motion": "bends Sn₃Se₈ groups"}, {"frequency_cm-1": 112, "symmetry": "A2u (∥ c)", "relative_intensity": 1, "raman_active": false, "kinetic_energy": "K 66%, Se 21%"}, {"frequency_cm-1": 116, "symmetry": "A1u", "relative_intensity": null, "raman_active": false, "kinetic_energy": "K 58%, Se 42%"}, {"frequency_cm-1": 117, "symmetry": "B1u", "relative_intensity": null, "raman_active": false, "kinetic_energy": "Se 92%", "motion": "bends Sn₃Se₈ groups"}, {"frequency_cm-1": 120, "symmetry": "A2g", "relative_intensity": null, "raman_active": false, "kinetic_energy": "K 79%, Se 21%"}, {"frequency_cm-1": 127, "symmetry": "Eu (⊥ c)", "relative_intensity": 7, "raman_active": false, "kinetic_energy": "K 90%"}, {"frequency_cm-1": 128, "symmetry": "Eg", "relative_intensity": null, "raman_active": true, "kinetic_energy": "K 88%"}, {"frequency_cm-1": 130, "symmetry": "B2g", "relative_intensity": null, "raman_active": true, "kinetic_energy": "Se 55%, Sn 45%", "motion": "bends Sn₃Se₈ groups"}, {"frequency_cm-1": 132, "symmetry": "A1g", "relative_intensity": null, "raman_active": true, "kinetic_energy": "Se 86%", "motion": "bends Sn₃Se₈ groups"}, {"frequency_cm-1": 139, "symmetry": "A2u (∥ c)", "relative_intensity": 0, "raman_active": false, "kinetic_energy": "Se 53%, Sn 27%, K 20%", "motion": "bends Sn₃Se₈ groups"}, {"frequency_cm-1": 140, "symmetry": "Eg", "relative_intensity": null, "raman_active": true, "kinetic_energy": "K 70%, Se 27%"}, {"frequency_cm-1": 141, "symmetry": "Eu (⊥ c)", "relative_intensity": 57, "raman_active": false, "kinetic_energy": "K 70%, Se 28%"}, {"frequency_cm-1": 157, "symmetry": "Eu (⊥ c)", "relative_intensity": 16, "raman_active": false, "kinetic_energy": "Na 74%, Se 23%"}, {"frequency_cm-1": 159, "symmetry": "Eg", "relative_intensity": null, "raman_active": true, "kinetic_energy": "Na 70%, Se 23%"}, {"frequency_cm-1": 176, "symmetry": "B1u", "relative_intensity": null, "raman_active": false, "kinetic_energy": "Se 91%", "motion": "stretches Sn–Se"}, {"frequency_cm-1": 177, "symmetry": "A1g", "relative_intensity": null, "raman_active": true, "kinetic_energy": "Se 94%", "motion": "stretches Sn–Se"}, {"frequency_cm-1": 180, "symmetry": "B2g", "relative_intensity": null, "raman_active": true, "kinetic_energy": "Se 85%", "motion": "stretches Sn–Se"}, {"frequency_cm-1": 183, "symmetry": "Eu (⊥ c)", "relative_intensity": 18, "raman_active": false, "kinetic_energy": "Se 62%, Sn 34%", "motion": "stretches Sn–Se antisymmetrically"}, {"frequency_cm-1": 183, "symmetry": "A2u (∥ c)", "relative_intensity": 30, "raman_active": false, "kinetic_energy": "Se 82%", "motion": "stretches Sn–Se"}, {"frequency_cm-1": 186, "symmetry": "Eg", "relative_intensity": null, "raman_active": true, "kinetic_energy": "Se 64%, Sn 31%", "motion": "stretches Sn–Se antisymmetrically"}, {"frequency_cm-1": 201, "symmetry": "A1g", "relative_intensity": null, "raman_active": true, "kinetic_energy": "Se 99%", "motion": "stretches Sn–Se symmetrically"}, {"frequency_cm-1": 201, "symmetry": "B1u", "relative_intensity": null, "raman_active": false, "kinetic_energy": "Se 100%", "motion": "stretches Sn–Se symmetrically"}, {"frequency_cm-1": 206, "symmetry": "A2u (∥ c)", "relative_intensity": 100, "raman_active": false, "kinetic_energy": "Se 44%, Na 42%"}, {"frequency_cm-1": 208, "symmetry": "B2g", "relative_intensity": null, "raman_active": true, "kinetic_energy": "Na 53%, Se 37%"}, {"frequency_cm-1": 235, "symmetry": "B2g", "relative_intensity": null, "raman_active": true, "kinetic_energy": "Na 38%, Se 37%, Sn 25%", "motion": "stretches Sn–Se"}, {"frequency_cm-1": 235, "symmetry": "B1u", "relative_intensity": null, "raman_active": false, "kinetic_energy": "Se 57%, Sn 43%", "motion": "stretches Sn–Se symmetrically"}, {"frequency_cm-1": 239, "symmetry": "Eu (⊥ c)", "relative_intensity": 48, "raman_active": false, "kinetic_energy": "Se 58%, Sn 42%", "motion": "stretches Sn–Se"}, {"frequency_cm-1": 244, "symmetry": "Eg", "relative_intensity": null, "raman_active": true, "kinetic_energy": "Se 57%, Sn 43%", "motion": "stretches Sn–Se"}, {"frequency_cm-1": 245, "symmetry": "A2u (∥ c)", "relative_intensity": 3, "raman_active": false, "kinetic_energy": "Na 46%, Sn 29%, Se 24%"}, {"frequency_cm-1": 246, "symmetry": "A1g", "relative_intensity": null, "raman_active": true, "kinetic_energy": "Sn 50%, Se 49%", "motion": "stretches Sn–Se symmetrically"}, {"frequency_cm-1": 252, "symmetry": "Eu (⊥ c)", "relative_intensity": 49, "raman_active": false, "kinetic_energy": "Se 50%, Sn 49%", "motion": "stretches Sn–Se antisymmetrically"}, {"frequency_cm-1": 258, "symmetry": "Eg", "relative_intensity": null, "raman_active": true, "kinetic_energy": "Se 49%, Sn 48%", "motion": "stretches Sn–Se antisymmetrically"}, {"frequency_cm-1": 263, "symmetry": "B2g", "relative_intensity": null, "raman_active": true, "kinetic_energy": "Sn 50%, Se 49%", "motion": "stretches Sn–Se"}, {"frequency_cm-1": 267, "symmetry": "A2u (∥ c)", "relative_intensity": 2, "raman_active": false, "kinetic_energy": "Sn 56%, Se 43%", "motion": "stretches Sn–Se"}]}, "structure": {"origin_choice": 2, "cell": {"a": 8.1, "c": 13.712}, "sites": [["K", "2a", 0.25, 0.25, 0], ["K", "4g", 0.25, 0.25, 0.2743], ["Na", "2c", 0.75, 0.25, 0], ["Sn", "2d", 0.75, 0.25, 0.5], ["Sn", "4h", 0.75, 0.25, 0.2445], ["Se", "8m", 0.0671, 0.9329, 0.145], ["Se", "8m", 0.0837, 0.9163, 0.6232]], "relaxed_in": "r²SCAN+rVV10", "starting_structure": "a measured one from the Crystallography Open Database"}, "ground_state": {"method": "r²SCAN+rVV10", "program": "dft", "energy_above_hull_meV_per_atom": 0, "magnetic_order": "none"}, "notes_on_the_results": {"notes": ["The Born charges, as means over directions and each element's atoms, are 1.23 for K, 1.25 for Na, 2.66 for Sn and −1.61 for Se. A line's dipole needn't follow from the mean Born charges, since their principal values run from 0.68 to 1.94 for K, from 0.88 to 1.99 for Na, from 1.88 to 3.37 for Sn and from −2.37 to −1.03 for Se."]}, "run_times": {"this_property": ["r²SCAN+rVV10 finite-difference Γ-point phonons with their ground state (30 atoms, 16 k-points): 6.2 min on 16 vCPUs (Intel Xeon).", "r²SCAN DFPT permittivity and Born charges with their ground state (30 atoms, 16 k-points, further k-points of its own for the field's response): 78 s on 16 vCPUs (Intel Xeon).", "Together these used 2.0 vCPU-hours."]}}